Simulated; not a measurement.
{"formula": "SrPa2N4", "space_group": "Cmcm", "property": "band gap", "method": {"name": "HSE06, without phonons or spin–orbit coupling, but for the values that name the coupling", "program": "dft", "known_error": "In our three tests on gaps that end in an empty f level, HSE06 without spin–orbit coupling lay 0 to 1.1 eV above the measured optical gap."}, "notes": ["The change that spin–orbit coupling makes to the gap is from HSE06 made self-consistent with it.", "Coordinates of k are in the reciprocal axes of the conventional cell.", "The remaining notes are on the crystal's structure and ground state.", "Few compounds of Pa have been made, so a missing competing phase is likelier than usual."], "values": {"band_gap_eV": 1.84, "gap_type": "direct", "valence_top_at": "zone-boundary point k = (0, 1, 0)", "conduction_bottom_at": "zone-boundary point k = (0, 1, 0)", "least_direct_gap_eV": 1.84, "band_gap_with_spin_orbit_eV": 1.65, "least_direct_gap_with_spin_orbit_eV": 1.65}, "structure": {"cell": {"a": 3.547, "b": 11.594, "c": 11.05}, "sites": [["Sr", "4c", 0, 0.104, 0.25], ["Pa", "8f", 0, 0.3653, 0.0717], ["N", "4a", 0, 0, 0], ["N", "4c", 0, 0.4437, 0.25], ["N", "8f", 0, 0.2595, 0.5974]], "relaxed_in": "r²SCAN", "starting_structure": "a calculated one from the Alexandria database"}, "ground_state": {"method": "r²SCAN", "program": "dft", "energy_above_hull_meV_per_atom": 67, "band_gap_eV": 1.14, "band_gap_with_spin_orbit_eV": 0.97, "magnetic_order": "none"}, "notes_on_the_results": {"notes": ["The remaining notes are on the crystal's structure and ground state.", "The crystal lies 67 meV per atom above another structure of this formula, one built by analogy with a form of BaPa₂N₄, in space group Fd-3m."]}, "run_times": {"this_property": ["HSE06 single point, 2 runs (14 atoms): 30 s (20 k-points) and 86 s (96 k-points) on 16 vCPUs (AMD EPYC).", "HSE06+SOC single point (14 atoms, 20 k-points): 4.7 min on 16 vCPUs (AMD EPYC).", "Together these used 1.8 vCPU-hours."]}}